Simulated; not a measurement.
{"formula": "TlCl", "space_group": "Pm-3m", "property": "the thermal expansion, the Grüneisen parameter, and the volume and bulk modulus when warm", "method": {"name": "quasi-harmonic phonons, starting from the crystal as relaxed in r²SCAN+rVV10", "program": "The DFT code; the learned potential PET-OMAD; the learned potential PET-MAD; the learned potential PET-OMat", "settings": {"functional": "PBEsol", "axes": false}, "run_in": "PBEsol", "in_general": "Phonons at a few wavevectors are calculated with the crystal pulled and pushed, after relaxing it in the chosen functional. Grüneisen's relation gives the expansion, at the volume of 0 K. Further anharmonicity and magnetic disorder are left out. For 50 simple crystals at 300 K, PBEsol and r²SCAN were typically 5–10% off measurement, and one time in ten a quarter off (Adachi, 2009; Corruccini and Gniewek, 1961; others). The DFT code gives the forces and stresses. Our own scripts take the compliance and the phonons by finite differences, and sum over the modes. Learned potentials, on structures that they relaxed, usually guide the choice of wavevectors and swelling."}, "caution": "Some of these results are doubtful; see the notes after them.", "structure": {"cell": {"a": 3.794}, "sites": [["Tl", "1a", 0, 0, 0], ["Cl", "1b", 0.5, 0.5, 0.5]], "relaxed_in": "r²SCAN+rVV10", "starting_structure": "a measured one from the Crystallography Open Database"}, "values": {"mean_linear_thermal_expansion_at_300_K_by_PBEsol_in_10⁻⁶/K": null, "mean_linear_thermal_expansion_from_300_to_1000_K_by_PBEsol_in_10⁻⁶/K": null, "mean_Grüneisen_parameter_at_300_K_by_PBEsol": null, "thermal_pressure_coefficient_at_300_K_by_PBEsol_in_MPa/K": null, "Reuss_bulk_modulus_at_300_K_by_PBEsol_in_GPa": null, "heat_capacity_at_constant_pressure_at_300_K_by_PBEsol_in_J/(K·mol_of_atoms)": null, "volume_at_300_K_with_vibrations_by_PBEsol_in_Å³_per_atom": null, "mean_linear_thermal_expansion_at_300_K_in_the_full_quasi-harmonic_approximation_by_PBEsol_in_10⁻⁶/K": null, "share_of_the_positive_part_of_the_expansion_at_300_K_that_modes_with_a_negative_Grüneisen_parameter_cancel_by_PBEsol_in_%": null}, "notes_on_the_results": {"notes": ["Thermal expansion, quasi-harmonic to first order, in the DFT code with PBEsol, after relaxing the crystal again in that method, to 26.77 Å³ per atom. The expansion isn't settled, since some modes change so steeply with strain that the approximation fails by 300 K, as it does near a soft mode or in a very anharmonic crystal. The mode most at fault lies at 14 cm⁻¹, with 99% of its kinetic energy on Tl, and has a Grüneisen parameter of 12.9. Taken at face value it gives a mean linear coefficient of 67.2 × 10⁻⁶/K. The numbers that follow may be far off, and aren't counted as results. The phonons are frozen waves at 2 special wavevectors, in supercells of up to 8 atoms, with the crystal pulled and pushed by up to 0.8%. The wavevectors were chosen from the lattice alone, since none of the learned potentials could guide the choice.", "At 300 K the mean linear coefficient is 67.2 × 10⁻⁶/K. The mean coefficient is 63.2 at 100 K and 66.5 at 200 K. By 400 K its mean length has changed by over 1.7%, beyond which this first-order theory isn't trusted. At face value, and if the crystal stays solid, it gives 67.5 at 400 K, 67.6 at 500 K, 67.7 at 700 K, 67.7 at 1000 K, 67.7 at 1300 K and an average of 67.6 from 300 to 1000 K, which isn't counted as a result. The modes and the stiffness are kept as at 0 K, so a real crystal's coefficient usually rises further when hot.", "At 300 K the coefficient is the mean Grüneisen parameter, 3.86, times the heat capacity, 1.52 J/(K cm³), over three times the bulk modulus, 29.0 GPa by Reuss's bound, all at the volume that zero-point motion gives at 0 K. The first two multiply to the thermal pressure coefficient, by which the pressure rises at fixed volume: 5.85 MPa/K. The full quasi-harmonic approximation, which lets the crystal soften as it swells, runs away by 300 K. Here the full approximation takes each frequency as a straight line in the strain. In our test on seven cubic crystals, a fifth to a third of its rise over the first-order value came from that simplification.", "The lower half of the modes, at 36 cm⁻¹ on average and with 98% of their kinetic energy on Tl, have a Grüneisen parameter of 4.40, and add 38.7 × 10⁻⁶/K to the mean coefficient. For the upper half (102 cm⁻¹, 98% on Cl) those are 3.31 and 28.5. Each parameter may be off by 0.4 or more. No mode at these wavevectors has a negative Grüneisen parameter.", "Zero-point motion changes the static crystal's volume by +0.78%, and warming to 300 K by a further +5.51%, which makes 28.46 Å³ per atom. That takes the bulk modulus from the static crystal's 30.1 GPa to 21.9. The heat capacity at 300 K is 24.6 J/(K·mol of atoms) at constant volume, and 30.4 at constant pressure.", "The calculated modes' frequencies follow, in cm⁻¹ at the volume of 0 K, with each one's Grüneisen parameter under an even pressure in brackets. At q = (1/4, 1/4, 0), which stands for 50.0% of the zone: 13 (14), 33 (0.79), 54 (2.42), 73 (4.62), 76 (4.69), 144 (1.63). At q = (1/2, 1/4, 1/4), which stands for 50.0% of the zone: 32 (3.84), 34 (3.67), 52 (1.32), 81 (4.13), 117 (2.60), 121 (2.10). Here q is in the reciprocal axes of the conventional cell.", "In DFT the crystal is stable at the wavevectors that were calculated, at the volume that it has at rest. But in the learned potentials PET-OMAD, PET-MAD and PET-OMat, which relax the structure in place of DFT, the crystal has modes that are very soft or change very steeply with strain in PET-OMAD, and has imaginary modes of 8i and 16i cm⁻¹ at rest or under a slight strain in PET-MAD and PET-OMat. None of the distortions that DFT tried, frozen in with nothing relaxed, lowers its energy noticeably. If it has a very soft mode after all, DFT's wavevectors miss what that adds. Left out are defects, melting and other changes of phase, and any anharmonicity beyond the modes' shift with strain."], "on_the_method": {"caveats": ["The full quasi-harmonic approximation, which lets the crystal soften as it swells, runs away by 300 K. Here the full approximation takes each frequency as a straight line in the strain. In our test on seven cubic crystals, a fifth to a third of its rise over the first-order value came from that simplification."]}}, "run_times": {"this_calculation": ["PBEsol single point, 19 runs: from 1 s (2 atoms, 256 k-points) to 40 s (8 atoms, 96 k-points) on 4 vCPUs (Intel Xeon), summing to 89 s.", "PBEsol relaxation, 2 runs (2 atoms): 2 s (256 k-points, 5 steps) and 2 s (686 k-points, 4 steps) on 4 vCPUs (Intel Xeon).", "The learned potential PET-OMAD, relaxation, and quasi-harmonic phonons in supercells (2-atom unit cell): 17 s on 4 vCPUs (AMD EPYC).", "The learned potential PET-MAD, relaxation, and quasi-harmonic phonons in supercells (2-atom unit cell): 37 s on 4 vCPUs (AMD EPYC).", "The learned potential PET-OMat, relaxation, and quasi-harmonic phonons in supercells (2-atom unit cell): 27 s on 4 vCPUs (AMD EPYC).", "The learned potential PET-MAD, search for soft phonons and shears in small supercells, with nothing relaxed (2-atom unit cell, 13 irreducible q-points): 22 s on 4 vCPUs (AMD EPYC).", "The learned potential PET-OMat, search for soft phonons and shears in small supercells, with nothing relaxed (2-atom unit cell, 13 irreducible q-points): 17 s on 4 vCPUs (AMD EPYC).", "Together these used 14 vCPU-minutes."]}}